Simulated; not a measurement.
{"property": "energy of a planar fault", "host": "AlAs", "host_structure": "zinc-blende", "fault": "coherent twin boundary on (1 1 1)", "series": ["The coherent twin boundary on (1 1 1) in zinc-blende crystals", "Planar faults in zinc-blende AlAs"], "definition": "The energy is the excess over the perfect crystal, for each unit of the fault's area. The twin is a rotated one, which keeps the crystal's polarity.", "method": "r²SCAN, with plane waves and PAW, in a periodic cell of 44 atoms with no vacuum, and two boundaries in its 72 Å. The stacking defines the structure, so none was searched for. The atoms and the cell relaxed along the normal, keeping the threefold symmetry. The plane waves faded out smoothly about a cutoff of 390 eV, with Gaussian smearing of 0.01 eV, and energies are taken to zero width. It was relaxed on 7×7×1 k-points, and its energy is on 12×12×1. The DFT code's search for lower electronic states ran on each final structure, and included magnetic ones. HSE06, PBEsol and LDA repeated it as single points on r²SCAN's structures, at 300, 300 and 300 eV. The structures were scaled by 0.999 for PBEsol and 0.991 for LDA, which brings the pure host to that functional's own volume. HSE06 took the coarser mesh, and its energies add r²SCAN's change from that to the finer one. TASK gave band edges alone. There is no spin–orbit coupling, and no vibration or temperature. Neighbours are listed out to 3.00 Å, or to 1.22 times the nearest one's distance if that is more.", "known_errors": "Against measured intrinsic, I2 and single Shockley faults in 20 semiconductors, the median error was 10% (6 mJ/m²) in r²SCAN, 11% in HSE06, 18% in PBEsol and 29% in LDA. r²SCAN missed by a factor of 1.7 to 4.6 in ZnO, where it was low, and in GaN, InN, BeO, ZnS and ZnSe, where it was high. Other stackings' energies weren't checked. Cells half as long again moved 14 faults' energies by 1.2 mJ/m² (0.5%) on average, and at most by 9 (2.5%).", "fault_energy_mJ_per_m2": {"r2SCAN": 12.0, "HSE06": 10.3, "PBEsol": 7.1, "LDA": 7.6}, "agreement": "The methods agree on the sign. They span 4.9, or 53% of their mean size.", "beyond_DFT": {"about": "The random-phase approximation on r²SCAN's orbitals, in the DFT code, for unrelaxed and evenly spaced layers in a cell of 20 atoms, on 9×9×1 k-points, at 570 eV with screening to 300. The estimate adds its difference from r²SCAN there to r²SCAN's relaxed energy. On 19 measured faults such estimates had a median error of 16% (4 mJ/m²), against about 10% for r²SCAN.", "in_that_cell_mJ_per_m2": {"r2SCAN": 12.5, "RPA": 13.3}, "RPA_estimate_mJ_per_m2": 12.8}, "band_edges": {"about": "These are one-electron levels of the repeated cell, with no exciton. Each shift is from the perfect crystal's edge, aligned by the atoms' potentials midway between faults, and a narrowing over the gap means that the bands overlap. r²SCAN looked for the edges at the crystal's valleys and along lines of the plane's zone, and the other functionals took its best k-points, which are in the cell's first two reciprocal vectors. A share is a level's within 4 Å of a fault's middle, where 18% of the atoms lie. A level that the fault binds weakly or repels depends on the faults' spacing, and on the field that their steps of potential leave between them. A shift away from the gap comes from the repetition, and a lone fault has none. Against 12 measured falls of an exciton's energy at stacking faults, HSE06's narrowing had a median error of 23% (0.03 eV). It was within 15% for six of seven faults in 4H-SiC and 78% too large for the (4,1) fault, and 31 to 52% too small in GaN, ZnO and GaAs. Other boundaries' levels weren't checked. Cells half as long again moved five narrowings by 0.02 eV (14%) on average, and more than doubled 3C-SiC's, which is polar.", "HSE06": {"perfect_gap_eV": 2.088, "narrowing_eV": -0.038, "last_filled_level": {"shift_eV": 0.012, "share_near_a_fault": 0.3, "k_in_the_plane": [0.0, 0.0]}, "first_empty_level": {"shift_eV": 0.05, "share_near_a_fault": 0.07, "k_in_the_plane": [0.5, 0.0]}}, "r2SCAN": {"perfect_gap_eV": 1.812, "narrowing_eV": -0.037, "last_filled_level": {"shift_eV": 0.011, "share_near_a_fault": 0.29, "k_in_the_plane": [0.0, 0.0]}, "first_empty_level": {"shift_eV": 0.048, "share_near_a_fault": 0.07, "k_in_the_plane": [0.5, 0.0]}}, "TASK": {"perfect_gap_eV": 2.463, "narrowing_eV": -0.042, "last_filled_level": {"shift_eV": 0.01, "share_near_a_fault": 0.28, "k_in_the_plane": [0.0, 0.0]}, "first_empty_level": {"shift_eV": 0.053, "share_near_a_fault": 0.06, "k_in_the_plane": [0.5, 0.0]}}, "agreement_on_the_narrowing": "The methods agree on the sign. They span 0.005, or 13% of their mean size."}, "rise_in_an_electron's_potential_energy_across_the_fault_towards_the_cation_face_eV": {"r2SCAN": 0.024, "HSE06": 0.026, "PBEsol": 0.024, "LDA": 0.023}, "at_the_fault_r2SCAN": {"energy_for_each_cell_of_the_plane_meV": 10.4, "area_of_that_cell_ang2": 13.96, "on_the_coarser_mesh_mJ_per_m2": 12.0, "expansion_along_the_normal_ang": 0.01, "before_relaxing_mJ_per_m2": 12.4, "layers_by_cubic_or_hexagonal_stacking": "ccccchcccccccccchccccc", "nearest_inequivalent_atoms": [{"element": "As", "height_ang": -5.34, "stacking": "cubic", "neighbours_ang": "4 Al at 2.459", "bader_charge_e": -2.11}, {"element": "Al", "height_ang": -4.52, "stacking": "cubic", "neighbours_ang": "4 As at 2.459", "bader_charge_e": 2.11}, {"element": "As", "height_ang": -2.06, "stacking": "cubic", "neighbours_ang": "4 Al at 2.460", "bader_charge_e": -2.11}, {"element": "Al", "height_ang": -1.23, "stacking": "hexagonal", "neighbours_ang": "3 As at 2.461, 1 As at 2.467", "bader_charge_e": 2.11}, {"element": "As", "height_ang": 1.23, "stacking": "hexagonal", "neighbours_ang": "3 Al at 2.459, 1 Al at 2.467", "bader_charge_e": -2.11}, {"element": "Al", "height_ang": 2.05, "stacking": "cubic", "neighbours_ang": "4 As at 2.459", "bader_charge_e": 2.11}, {"element": "As", "height_ang": 4.51, "stacking": "cubic", "neighbours_ang": "4 Al at 2.459", "bader_charge_e": -2.11}, {"element": "Al", "height_ang": 5.33, "stacking": "cubic", "neighbours_ang": "4 As at 2.459", "bader_charge_e": 2.11}]}, "perfect_crystal_r2SCAN": {"space_group": "F-43m (216)", "unstrained_cell_to_which_the_indices_refer": {"a_ang": 5.679, "b_ang": 5.679, "c_ang": 5.679, "alpha": 90.0, "beta": 90.0, "gamma": 90.0}, "bulk_modulus_at_fixed_shape_and_sites_GPa": 76, "unstrained_gap_eV": 1.81, "atoms": [{"element": "As", "neighbours_ang": "4 Al at 2.459", "bader_charge_e": -2.11}, {"element": "Al", "neighbours_ang": "4 As at 2.459", "bader_charge_e": 2.11}]}, "structure_r2SCAN": {"space_group": "P6_3mc (186)", "cell_ang": [[4.016, 0.0, 0.0], [2.008, 3.478, 0.0], [0.0, 0.0, 72.152]], "atoms_ang": ["Al 0.000 0.000 -0.011", "As 0.000 0.000 2.448", "Al 4.016 2.318 3.268", "As 4.016 2.318 5.727", "Al 2.008 1.159 6.546", "As 2.008 1.159 9.005", "Al 0.000 0.000 9.825", "As 0.000 0.000 12.284", "Al 4.016 2.318 13.103", "As 4.016 2.318 15.562", "Al 2.008 1.159 16.388", "As 2.008 1.159 18.855", "Al 4.016 2.318 19.673", "As 4.016 2.318 22.132", "Al 0.000 0.000 22.951", "As 0.000 0.000 25.410", "Al 2.008 1.159 26.229", "As 2.008 1.159 28.688", "Al 4.016 2.318 29.508", "As 4.016 2.318 31.967", "Al 0.000 0.000 32.786", "As 0.000 0.000 35.246", "Al 2.008 1.159 36.065", "As 2.008 1.159 38.524", "Al 4.016 2.318 39.344", "As 4.016 2.318 41.803", "Al 0.000 0.000 42.622", "As 0.000 0.000 45.081", "Al 2.008 1.159 45.901", "As 2.008 1.159 48.360", "Al 4.016 2.318 49.179", "As 4.016 2.318 51.638", "Al 0.000 0.000 52.464", "As 0.000 0.000 54.931", "Al 4.016 2.318 55.749", "As 4.016 2.318 58.207", "Al 2.008 1.159 59.027", "As 2.008 1.159 61.486", "Al 0.000 0.000 62.305", "As 0.000 0.000 64.764", "Al 4.016 2.318 65.584", "As 4.016 2.318 68.043", "Al 2.008 1.159 68.862", "As 2.008 1.159 71.321"]}, "run_times": ["r²SCAN relaxation of the perfect crystal, in the DFT code (2 atoms): 7 s on 8 vCPUs (AMD EPYC).", "r²SCAN relaxation of a fault, with single points of it and of the perfect crystal, in the DFT code (44 atoms): 284 s on 16 vCPUs (Intel Xeon 6975P-C).", "HSE06 single points on r²SCAN's structures, in the DFT code (44 atoms): 580 s on 16 vCPUs (AMD EPYC).", "PBEsol search for the perfect crystal's volume, in the DFT code (2 atoms): 4 s on 8 vCPUs (AMD EPYC).", "PBEsol single points on r²SCAN's structures, in the DFT code (44 atoms): 115 s on 16 vCPUs (Intel Xeon).", "LDA search for the perfect crystal's volume, in the DFT code (2 atoms): 10 s on 8 vCPUs (Intel Xeon).", "LDA single points on r²SCAN's structures, in the DFT code (44 atoms): 117 s on 16 vCPUs (Intel Xeon).", "TASK single points on r²SCAN's structures, in the DFT code (44 atoms): 371 s on 16 vCPUs (Intel Xeon).", "r²SCAN single points with the RPA's energy, on short unrelaxed cells, in the DFT code (20 atoms): 2,337 s on 32 vCPUs (AMD EPYC 9755)."]}